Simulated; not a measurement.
{"formula": "Ga13Al3", "space_group": "P1", "property": "Bader charges", "method": {"name": "r²SCAN, with Bader's analysis of the density", "program": "our DFT code", "known_error": "In our tests on over 100 crystals, our DFT code's and VASP's mean charges of an element differed by 0.01 e in the median, and by about 0.3 e at most, in perchlorates, where our DFT code's match a calculation with all the electrons."}, "notes": ["Sites are numbered by element in the order of the structure's list, and are given only where an element's atoms differ by 0.05 e or more.", "A Bader charge is not an oxidation state: in a salt it's usually smaller, and in an alloy it also counts how the atoms share the space.", "Our own script averages the atoms' charges, and gives any maximum of the density on a bond between two like atoms of a non-metal or metalloid to those atoms.", "Electrons between the atoms, as in an electride, count as an atom's unless the density has a maximum there."], "caution": "The crystal's structure or ground state is in some doubt; see the notes after the results.", "structure": {"cell": {"a": 5.479, "b": 5.385, "c": 10.006, "alpha": 90.96, "beta": 96.39, "gamma": 104.16}, "sites": [["Ga", "1a", 0, 0, 0], ["Ga", "1a", 0.0001, 0.2475, 0.7541], ["Ga", "1a", 0.0619, 0.6958, 0.5116], ["Ga", "1a", 0.0654, 0.9545, 0.267], ["Ga", "1a", 0.1805, 0.2181, 0.507], ["Ga", "1a", 0.3778, 0.4755, 1.0101], ["Ga", "1a", 0.3837, 0.7487, 0.7553], ["Ga", "1a", 0.4995, 0.0017, 0.9977], ["Ga", "1a", 0.5651, 0.9421, 0.2691], ["Ga", "1a", 0.6784, 0.1904, 0.5138], ["Ga", "1a", 0.6888, 0.4695, 0.2644], ["Ga", "1a", 0.8771, 0.4717, 1.0116], ["Ga", "1a", 0.8837, 0.7238, 0.7606], ["Al", "1a", 0.1928, 0.4868, 0.2654], ["Al", "1a", 0.5034, 0.2773, 0.7564], ["Al", "1a", 0.5586, 0.6657, 0.5124]], "relaxed_in": "r²SCAN", "starting_structure": "a calculated one from the Alexandria database"}, "values": {"mean_charges_e": {"Ga": -0.19, "Al": 0.8}, "charges_of_unlike_sites_e": {"Ga1": 0.0, "Ga2": -0.22, "Ga3": -0.26, "Ga4": -0.19, "Ga5": -0.27, "Ga6": -0.1, "Ga7": -0.32, "Ga8": -0.07, "Ga9": -0.14, "Ga10": -0.32, "Ga11": -0.28, "Ga12": -0.06, "Ga13": -0.19}, "mean_basin_volumes_Å3": {"Ga": 18.8, "Al": 13.5}}, "ground_state": {"method": "r²SCAN", "program": "our DFT code", "energy_above_hull_meV_per_atom": 94, "magnetic_order": "none"}, "notes_on_the_results": {"notes": ["The remaining notes are on the crystal's structure and ground state.", "The crystal's relaxation moved far from the starting structure."]}, "run_times": {"this_property": ["Our DFT code, r²SCAN single point with Bader charges (16 atoms, 378 k-points): 50 s on 16 vCPUs (AMD EPYC)."]}}